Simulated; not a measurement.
{"formula": "NaCu2PaCl8", "space_group": "P-1", "property": "relaxed structure and formation energy", "method": {"name": "r²SCAN+rVV10", "program": "dft", "known_error": "On compounds of Pa to Cm in our tests, with or without rVV10, it missed over 50 measured formation enthalpies by 0.07 to 0.08 eV per atom and 147 volumes by 2.2% on average. Its competing phases and elements may have used any of our builds. Put on one zero, their energies agreed within 0.13 meV per atom in nine of ten, but about one magnetic run in fifty ended in another state."}, "notes": ["The values with spin–orbit coupling rest on a further run, with no atom moved. All the others leave it out. With Pa to Cm we haven't tested the coupling's effect on the formation energy against measurement, and it can differ much between functionals and between programs.", "The hull is built from a list of measured and predicted phases of these elements, in the same method. Most of those were relaxed by a learned potential and then loosely by DFT, which in a few left the potential's cell as it was.", "In our tests the cohesive energies of 22 transition metals missed by 0.4 eV per atom on average, and a compound carries its elements' errors in proportion.", "In our tests the cohesive energies of Th to Cm missed by up to 1 eV per atom.", "A label such as Cl1 counts that element's sites, in the structure's order.", "The formation energy is relative to bcc Na, fcc Cu, tetragonal Pa and Cl₂ molecules.", "Our list of phases has no other structure of this formula, so none was compared.", "Few compounds of Pa have been made, so a missing competing phase is likelier than usual.", "r²SCAN binds monovalent Cu in halides too weakly against divalent Cu and the metal, by 0.3 to 0.5 eV for each Cu atom in our tests against measurement. So it makes the real CuCl, CuBr and CuI unstable, and halides with less Cu too stable.", "Protactinium has no stable isotope, so this crystal is radioactive.", "Where empty 5f levels set the gap, that in r²SCAN+rVV10 can be far narrower than a hybrid functional's, and we haven't tested it against measurement.", "With spin–orbit coupling a gap in r²SCAN+rVV10 is usually too narrow, so it needn't be nearer the real one than the gap without."], "caution": "Some of these results are doubtful; see the notes after them.", "structure": {"cell": {"a": 6.242, "b": 7.254, "c": 7.991, "alpha": 73.31, "beta": 88.55, "gamma": 62.05}, "sites": [["Na", "1a", 0, 0, 0], ["Cu", "2i", 0.0236, 0.6161, 0.8195], ["Pa", "1b", 0, 0, 0.5], ["Cl", "2i", 0.2126, 0.2512, 0.9625], ["Cl", "2i", 0.2029, 0.2485, 0.4433], ["Cl", "2i", 0.2936, 0.76, 0.3295], ["Cl", "2i", 0.3004, 0.7477, 0.7917]], "relaxed_in": "r²SCAN+rVV10", "before_relaxation": {"source": "a calculated one from the Alexandria database", "space_group": "P-1", "cell": {"a": 6.84, "b": 7.514, "c": 8.464, "alpha": 70.71, "beta": 86.63, "gamma": 63.7}, "sites": [["Na", "1a", 0, 0, 0], ["Cu", "2i", 0.016, 0.6229, 0.8211], ["Pa", "1b", 0, 0, 0.5], ["Cl", "2i", 0.1829, 0.2651, 0.9595], ["Cl", "2i", 0.2018, 0.2351, 0.423], ["Cl", "2i", 0.2526, 0.7684, 0.338], ["Cl", "2i", 0.2699, 0.7609, 0.7764]]}}, "values": {"formation_energy_eV_per_atom": -1.638, "energy_above_hull_meV_per_atom": 32, "cohesive_energy_eV_per_atom": 3.87, "band_gap_eV": 0.69, "gap_is_direct": true, "least_direct_gap_eV": 0.69, "density_g_per_cm3": 3.64, "volume_Å3_per_atom": 25.3, "magnetic_order": "none", "formation_energy_with_spin_orbit_eV_per_atom": -1.643, "band_gap_with_spin_orbit_eV": 0.53, "least_direct_gap_with_spin_orbit_eV": 0.54, "dimensions_of_bonding": 2, "is_polar": false, "nearest_neighbours_Å": {"Cu–Cl": 2.24, "Pa–Cl": 2.55, "Na–Cl": 2.66}, "neighbours": {"Na": "6 Cl (2 at 2.66, 2 at 2.82 and 2 at 2.83 Å) [NaCl₆ octahedron, angles 80 to 100°]", "Cu": "4 Cl at 2.24 to 2.37 Å, 1 Cu at 2.98 Å and 1 Pa at 3.14 Å [CuCl₄ tetrahedron, angles 100 to 120°]", "Pa": "6 Cl (2 at 2.55, 2 at 2.59 and 2 at 2.62 Å) and 2 Cu at 3.14 Å [PaCl₆ octahedron]", "Cl1": "2 Cu at 2.26 and 2.37 Å (80° apart) and 1 Na at 2.66 Å", "Cl2": "1 Cu at 2.24 Å and 1 Pa at 2.59 Å", "Cl3": "1 Pa at 2.55 Å and 1 Na at 2.82 Å", "Cl4": "1 Cu at 2.31 Å, 1 Pa at 2.62 Å and 1 Na at 2.83 Å"}, "shortest_distances_of_other_pairs_Å": {"Na–Cu": 3.43, "Na–Pa": 4.0}, "lowest_mixture_of_other_formulas": [{"formula": "NaPaCl6", "space_group": "R-3", "share_of_atoms": 0.667, "formation_energy_eV_per_atom": -2.188, "structure_is_by_analogy": true}, {"formula": "Cu3Cl4", "space_group": "I-42m", "share_of_atoms": 0.292, "formation_energy_eV_per_atom": -0.725, "structure_is_from": "OQMD"}, {"formula": "Cu", "share_of_atoms": 0.042}], "energy_above_that_mixture_meV_per_atom": 32}, "notes_on_the_results": {"notes": ["DFT reaches this structure both by itself and after a learned potential has taken the relaxation's first steps. No distortion of lower symmetry was looked for, except any that an order of spins or orbitals brings, so the crystal may be unstable against one.", "With a gap as narrow as this crystal's, r²SCAN+rVV10 can put the wrong valley lowest, as it does in Ge.", "Through its 6 Cl, Na shares edges with 2 Cu and 2 Pa, and corners with 2 Cu. Through its 4 Cl, Cu shares edges with 1 Na, 1 Cu and 1 Pa, and a corner with 1 Na. Through its 6 Cl, Pa shares edges with 2 Na and 2 Cu.", "The strongest bonds, judged by their lengths, form layers, and the shortest contact between those is Cl–Cl at 3.59 Å.", "No lower state came from starting with parallel or opposed spins.", "The band gap is direct, at the zone-boundary point k = (0.5, 0.5, 0). The valence bands are as high at the zone-boundary point k = (0, 0, 0.5), to within 0.01 eV. The conduction bands are as low at the zone-boundary point k = (0, 0.5, 0), to within 0.01 eV. Here k is in the reciprocal axes of the conventional cell.", "Spin–orbit coupling changes the gap by at most a third, and on average narrows the direct gaps by under a third of the least one, so the bands are taken not to be inverted by it."]}, "run_times": {"relaxation_and_ground_state": ["The learned potential PET-MAD, first guess at the structure, which DFT may not use (12 atoms): 16 s on 4 vCPUs (Intel Xeon).", "r²SCAN+rVV10 single point, 5 runs (12 atoms): from 8 s (36 k-points, spin-polarised) to 13 s (144 k-points) on 16 vCPUs, summing to 53 s.", "r²SCAN+rVV10 single point, 2 runs (12 atoms, 48 k-points): 16 s (light settings) and 28 s on 4 vCPUs (Intel Xeon).", "r²SCAN+rVV10 relaxation, 4 runs (12 atoms): from 7 s (48 k-points, 2 steps) to 21 s (60 k-points, 8 steps) on 16 vCPUs (Intel Xeon), summing to 52 s.", "r²SCAN+rVV10 single point with band energies, 2 runs (12 atoms, 80 k-points): 15 s (bands at 227 k-points) and 15 s (bands at 69 k-points) on 16 vCPUs (AMD EPYC).", "r²SCAN+rVV10+SOC single point with band energies, 2 runs (12 atoms, 48 k-points): 11 s (bands at 13 k-points) and 14 s (with a search for the band edges over many further k-points) on 16 vCPUs (AMD EPYC).", "Together these used 47 vCPU-minutes."]}}